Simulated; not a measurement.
{"formula": "ZnAlPSe", "space_group": "R3m", "property": "surface energy and band edges", "of": {"face": "(1 1 -2 0)", "termination": "ZnAlPSe, with ZnAlPSe at 1.96 Å beneath it as cut"}, "method": {"name": "r²SCAN on a slab, with HSE06 for the band edges that are marked so", "program": "dft", "known_error": "In our tests on ten faces, ionisation energies were on average 0.4 eV off in HSE06 and 0.8 in r²SCAN, and up to 1.1 and 1.7 too low (MgO), and seven faces' affinities 0.3 and 0.4 eV off on average, and up to 0.9 and 1.2; the surface energy is untested."}, "notes": ["The band edges are the crystal's own, and leave out the face's states in the gap.", "The cut breaks 4.6 Al–P (2.37 Å) and 4.6 Zn–Se (2.46 Å) bonds per nm², for the two new faces together.", "The slab is bare and stoichiometric. A learned potential (PET-OMat) chose its cut and starting positions, from which r²SCAN relaxed it, with its middle held. A reconstruction may have been missed.", "The remaining notes are on the crystal's structure and ground state.", "The gap in r²SCAN is typically 20 to 30% too narrow, by our tests."], "values": {"surface_energy_J_per_m2": 0.72, "ionisation_energy_eV": 5.95, "electron_affinity_eV": 3.46, "ionisation_energy_hse06_eV": 6.25, "electron_affinity_hse06_eV": 3.34, "gap_at_face_eV": 2.18, "empty_surface_states_below_conduction_bottom_eV": 0.31, "tensile_surface_stress_averaged_over_directions_N_per_m": 0.5, "outer_atoms_move_out_from_slab_middle_A": {"Zn": -0.39, "P": 0.13, "Al": -0.51, "Se": 0.22}}, "structure": {"cell": {"a": 3.924, "c": 19.337}, "sites": [["Zn", "3a", 0, 0, 0], ["Al", "3a", 0, 0, 0.4908], ["P", "3a", 0, 0, 0.1207], ["Se", "3a", 0, 0, 0.617]], "relaxed_in": "r²SCAN", "starting_structure": "a calculated one, made by putting other elements into a structure from the Materials Project or the Crystallography Open Database and relaxing it with the learned potential PET-OMat", "slab": {"atoms": 40, "thickness_A": 19.6, "surface_cell": {"a": 6.8, "b": 6.83, "gamma": 70.6}}}, "ground_state": {"method": "r²SCAN", "program": "dft", "energy_above_hull_meV_per_atom": 9, "magnetic_order": "none"}, "run_times": {"this_property": ["The learned potential PET-OMat, first guess at the structure, which DFT may not use (4 atoms): 7 s on 4 vCPUs (AMD EPYC).", "The learned potential PET-OMat, screening and relaxations of candidate slabs, 3 runs (at most 128 atoms): from 34 s (1 face) to 2.7 min (12 faces) on 16 vCPUs (AMD EPYC), summing to 4.2 min.", "r²SCAN relaxation in a fixed cell, 2 runs (28 atoms, cell with vacuum, 4 steps): 91 s (10 k-points) and 2.3 min (9 k-points) on 4 vCPUs.", "r²SCAN relaxation in a fixed cell, 5 runs (cell with vacuum): from 18 s (20 atoms, 15 k-points, 5 steps) to 46 s (28 atoms, 60 k-points, 2 steps) on 16 vCPUs (AMD EPYC), summing to 2.9 min.", "r²SCAN single point, 11 runs: from 6 s (4 atoms, 117 k-points) to 1.8 min (28 atoms, 18 k-points, cell with vacuum) on 4 vCPUs, summing to 6.7 min.", "r²SCAN single point, 6 runs (cell with vacuum): from 19 s (40 atoms, 9 k-points) to 2.8 min (28 atoms, 112 k-points) on 16 vCPUs (AMD EPYC), summing to 6.2 min.", "r²SCAN single point with band energies, 3 runs (cell with vacuum): from 54 s (40 atoms, 9 k-points, bands at 20 k-points) to 2.1 min (28 atoms, 112 k-points, bands at 32 k-points) on 16 vCPUs (AMD EPYC), summing to 3.9 min.", "r²SCAN single point with band energies (4 atoms, 108 k-points, bands at 1 k-point): 9 s on 4 vCPUs (AMD EPYC).", "HSE06 single point (4 atoms, 108 k-points): 9 s on 16 vCPUs (AMD EPYC).", "HSE06 single point, 3 runs (cell with vacuum): from 4.0 min (28 atoms, 4 k-points) to 9.4 min (20 atoms, 18 k-points) on 16 vCPUs (AMD EPYC), summing to 20 min.", "Together these used 11 vCPU-hours.", "These runs were for 3 cuts of its faces together."]}}